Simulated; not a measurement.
{"material": "amorphous SiO₂/largely crystalline HfO₂ with an oxide layer of 50% Al and 50% Sc", "family": "dipole layers between amorphous silica and largely crystalline hafnia", "design": {"dopant": "Sc", "codopant": "Al", "share": 50}, "added_cations_1e14_per_cm2": {"Al": 3.63, "Sc": 3.63}, "method": "Learned potentials made this structure. NEP89 quenched the two films, and PET-MAD relaxed them, and then, with every mass set to 25 u, melted the middle of the stack at 5000 K, held it at 3200 K for 4.5 ps, cooled it to 1400 K in 9 ps and then to 100 K, and relaxed it. r²SCAN at 500 eV (PAW, Γ point, dipole correction) then relaxed it for up to 12 steps, towards 0.12 eV/Å. Atoms tagged 0 stayed where the potentials put them, and those tagged 2 moved as one body. The undoped stacks' and crystalline oxides' values were calculated beforehand in the DFT code, with the same PAW files. A threshold shift is the vacuum step of a blank, which is the same stack with a layer of HfO₂, less this stack's.", "check_against_measurements": "This method missed its check: for six elements, differences between mean shifts were 0.32 V off, where 0.25 was allowed and predicting no change gives 0.44. That supports a large change's direction, and not its size. The other quantities are unchecked. Measured with Al alone, in other stacks: +40 mV for each 10¹⁴/cm² (Suarez-Segovia et al., IEEE Electron Device Letters), and +0.12 V for 0.56 nm of its oxide (Zheng et al., IEEE Transactions on Electron Devices, 2022). Measured with Sc alone, in other stacks: −0.05 V for a whole film of its oxide, with fixed charge taken out (Adachi et al., ECS Transactions 11(4), 157, 2007).", "limits": "There is no silicon channel, gate metal or fixed charge, and the layer was put at the interface by hand. The potentials have no explicit long-range electrostatics. PET-MAD's energies favour large dipoles more than r²SCAN's do, so it probably exaggerates differences between layers. The slab's free faces can set its gap. The melt's height is fixed by an assumed volume for each oxide, which the added thickness mostly repeats.", "note": "This is one small glass. Its step scatters from glass to glass by 0.6 to 1.2 V, depending on the layer, so only the mean of many is a prediction. A state's shares are as the DFT code divides it among the atoms, and another division would give other shares.", "zero_of_the_shifts": "The blank only adds HfO₂ to HfO₂, which should shift nothing, yet its vacuum step lies 0.26 ± 0.05 V from that of the stack with no layer, for an unknown cause. So the zero of these shifts is unsure by about that much, and those from the blank were mostly more negative than the measured ones. This layer's mean shift is negative from the blank and positive from the stack with no layer, so the calculation doesn't show which way it moves a threshold.", "threshold_shift_of_all_cells_V": {"mean": -0.108, "standard_error": 0.071, "cells": 127, "mean_from_the_stack_with_no_layer": 0.156}, "r2SCAN": {"vacuum_step_hafnia_less_silica_eV": -0.782, "slab_gap_eV": 4.346, "highest_filled_state_shares": {"O": 0.93, "Si": 0.01, "Hf": 0.04, "Sc": 0.01, "Al": 0.02}, "lowest_empty_state_shares": {"O": 0.39, "Si": 0.0, "Hf": 0.6, "Sc": 0.0, "Al": 0.0}, "threshold_shift_V": -1.123, "largest_force_left_eV_per_angstrom": 0.112, "dopants": {"Al": {"effective_coordination_number": 3.85, "oxygen_bond_angstrom": 1.78, "share_of_its_oxygens_on_Si": 0.69, "share_of_its_oxygens_on_Hf": 0.31}, "Sc": {"effective_coordination_number": 4.91, "oxygen_bond_angstrom": 2.069, "share_of_its_oxygens_on_Si": 0.31, "share_of_its_oxygens_on_Hf": 0.69}}, "Si_O_Si_bridges": 39, "oxygens_on_one_Si": 17, "O_O_bonds": 0}, "structure_from_the_learned_potentials": {"cell_angstrom": [10.5, 10.5, 29.0], "elements": "O O O O O Si O Si O O O O Si O Si O Si O Si O O O O Si O Si Si Si O Si O O O Si O Si Si O Si Si O O Si O O Si O Si O O O O O O O Si Si O O O O Si O O O O O O Si O O Si O Hf O O O O Hf Hf O O Hf O O Hf O O Hf O Hf O O O O O Hf O Hf O O O O O O O Hf O O O Hf Hf Hf O O Hf O Hf Hf O O O Hf Hf Hf O O O O O O Hf Hf Hf O O Hf O O O O O O Hf O Sc O O O O Al Sc O Sc O Sc Al O O Al Al O O O", "tags": "00010111010101100110000000010110111000000010110111001100010111111011110112222121121122112121222212112222122121122112121222111122211211121111121211111111111111111111", "positions_angstrom": [[1.98, 3.914, 8.205], [7.871, 2.614, 8.322], [5.545, 5.747, 6.827], [1.038, 7.196, 11.05], [4.013, 0.08, 6.246], [10.43, 0.668, 11.49], [3.428, 5.743, 10.247], [10.106, 6.471, 14.798], [9.98, 6.447, 5.445], [10.147, 4.578, 17.193], [4.756, 4.007, 8.594], [8.951, 1.286, 10.634], [0.583, 4.335, 8.934], [7.391, 9.75, 9.841], [4.294, 9.41, 11.678], [0.914, 9.46, 9.184], [7.845, 2.907, 6.708], [1.124, 2.843, 15.685], [2.092, 10.413, 9.747], [8.814, 4.104, 6.186], [8.344, 1.584, 5.872], [6.611, 7.559, 8.504], [1.002, 4.284, 5.791], [5.262, 9.753, 6.863], [1.362, 9.98, 6.67], [8.335, 0.04, 6.394], [10.143, 5.045, 6.285], [10.267, 3.742, 15.79], [5.351, 8.254, 6.239], [4.874, 8.537, 14.387], [0.011, 1.23, 12.936], [2.798, 0.661, 8.498], [8.511, 6.411, 11.172], [8.145, 10.268, 11.152], [6.798, 4.753, 12.635], [9.176, 7.733, 6.083], [5.084, 4.227, 7.025], [10.095, 8.07, 7.38], [2.203, 3.553, 6.617], [0.196, 9.522, 7.735], [6.27, 3.27, 6.457], [4.989, 9.603, 8.45], [5.437, 3.841, 12.903], [9.394, 0.018, 7.65], [9.694, 9.644, 11.343], [4.714, 4.731, 10.095], [2.123, 1.965, 6.312], [2.033, 5.903, 11.154], [7.536, 10.378, 12.586], [6.164, 5.493, 10.224], [6.756, 10.362, 6.734], [8.835, 9.25, 5.466], [4.674, 0.356, 12.223], [5.389, 8.559, 10.802], [10.26, 2.956, 9.107], [2.582, 0.539, 6.899], [6.294, 7.138, 6.956], [3.017, 9.535, 10.687], [7.734, 7.048, 6.275], [4.056, 8.456, 12.95], [8.215, 3.839, 10.634], [7.447, 5.199, 11.188], [6.488, 8.526, 14.32], [2.446, 5.747, 12.701], [1.243, 0.974, 10.651], [10.331, 5.324, 7.888], [4.71, 3.729, 11.414], [0.991, 4.809, 10.425], [8.77, 2.716, 9.655], [5.871, 2.412, 13.58], [3.7, 4.014, 6.208], [6.086, 8.825, 9.396], [9.005, 6.957, 15.925], [1.715, 7.368, 22.028], [5.213, 0.685, 23.555], [10.465, 0.999, 21.729], [5.212, 3.492, 23.493], [1.682, 7.611, 19.987], [8.716, 2.118, 22.023], [3.526, 3.587, 19.303], [9.865, 7.23, 13.419], [1.713, 0.686, 23.55], [3.242, 8.804, 19.388], [6.911, 5.042, 17.684], [5.217, 8.746, 23.501], [5.216, 7.37, 22.032], [5.123, 2.279, 16.175], [3.376, 7.366, 17.918], [3.466, 10.034, 23.127], [6.982, 7.497, 17.917], [10.467, 10.036, 23.125], [10.139, 4.87, 14.618], [3.465, 1.0, 21.735], [8.716, 5.933, 23.553], [5.21, 5.932, 23.555], [6.969, 8.778, 21.55], [3.311, 3.23, 15.756], [10.465, 6.252, 21.733], [10.394, 8.825, 16.201], [5.192, 7.89, 19.784], [1.714, 5.932, 23.548], [3.465, 6.253, 21.733], [1.711, 3.493, 23.488], [6.964, 6.253, 21.74], [1.785, 2.403, 19.894], [3.458, 3.522, 21.538], [10.462, 4.782, 23.117], [8.719, 10.073, 19.988], [10.465, 8.773, 21.547], [7.386, 2.415, 17.7], [0.023, 3.537, 19.294], [3.461, 4.782, 23.119], [5.214, 2.118, 22.026], [8.625, 2.333, 19.935], [4.555, 10.079, 15.002], [6.966, 10.036, 23.131], [5.218, 2.482, 19.774], [1.714, 2.117, 22.019], [7.111, 8.822, 19.453], [1.718, 8.744, 23.496], [8.714, 3.494, 23.491], [10.46, 3.524, 21.534], [1.953, 6.06, 17.34], [5.268, 6.264, 18.223], [10.43, 8.74, 19.48], [5.282, 5.033, 19.731], [6.963, 3.527, 21.54], [6.965, 1.003, 21.741], [8.717, 8.745, 23.505], [8.839, 4.794, 19.391], [0.183, 7.329, 17.918], [6.963, 4.783, 23.124], [6.957, 3.662, 19.315], [8.574, 0.911, 18.458], [8.719, 7.466, 19.782], [8.72, 0.686, 23.552], [8.651, 6.23, 17.936], [10.394, 1.867, 18.1], [3.882, 4.86, 17.593], [4.498, 4.514, 14.074], [9.352, 9.855, 14.839], [3.474, 8.776, 21.545], [1.152, 10.391, 16.194], [8.716, 7.372, 22.033], [3.013, 2.466, 17.632], [0.199, 1.144, 14.878], [9.502, 9.631, 17.755], [6.703, 10.358, 18.273], [1.634, 4.805, 18.915], [2.448, 5.128, 15.565], [4.574, 1.069, 13.817], [1.798, 0.941, 17.987], [3.136, 1.904, 14.325], [7.054, 2.458, 15.617], [4.224, 7.209, 15.056], [5.247, 0.394, 16.891], [7.628, 9.856, 14.313], [3.747, 10.269, 18.089], [0.969, 7.147, 15.495], [3.34, 5.904, 14.208], [9.956, 7.215, 11.722], [9.172, 2.577, 15.421], [7.03, 0.549, 15.486], [1.493, 10.007, 19.317]]}, "structure_after_r2SCAN": {"cell_angstrom": [10.5, 10.5, 29.0], "elements": "O O O O O Si O Si O O O O Si O Si O Si O Si O O O O Si O Si Si Si O Si O O O Si O Si Si O Si Si O O Si O O Si O Si O O O O O O O Si Si O O O O Si O O O O O O Si O O Si O Hf O O O O Hf Hf O O Hf O O Hf O O Hf O Hf O O O O O Hf O Hf O O O O O O O Hf O O O Hf Hf Hf O O Hf O Hf Hf O O O Hf Hf Hf O O O O O O Hf Hf Hf O O Hf O O O O O O Hf O Sc O O O O Al Sc O Sc O Sc Al O O Al Al O O O", "tags": "00010111010101100110000000010110111000000010110111001100010111111011110112222121121122112121222212112222122121122112121222111122211211121111121211111111111111111111", "positions_angstrom": [[1.98, 3.914, 8.205], [7.871, 2.614, 8.322], [5.545, 5.747, 6.827], [0.986, 7.297, 10.788], [4.013, 0.08, 6.246], [10.38, 0.639, 11.402], [3.379, 5.864, 10.072], [9.871, 6.353, 14.325], [9.98, 6.447, 5.445], [9.922, 4.527, 16.65], [4.756, 4.007, 8.594], [8.92, 1.291, 10.556], [0.583, 4.335, 8.934], [7.357, 9.766, 9.694], [4.291, 9.379, 11.706], [0.914, 9.46, 9.184], [7.845, 2.907, 6.708], [0.829, 2.727, 15.283], [2.099, 10.414, 9.745], [8.814, 4.104, 6.186], [8.344, 1.584, 5.872], [6.611, 7.559, 8.504], [1.002, 4.284, 5.791], [5.262, 9.753, 6.863], [1.362, 9.98, 6.67], [8.335, 0.04, 6.394], [10.143, 5.045, 6.285], [10.027, 3.705, 15.242], [5.351, 8.254, 6.239], [4.681, 8.529, 14.379], [-0.151, 1.168, 12.851], [2.798, 0.661, 8.498], [8.455, 6.542, 10.92], [8.088, 10.291, 10.996], [6.73, 4.915, 12.496], [9.176, 7.733, 6.083], [5.084, 4.227, 7.025], [10.095, 8.07, 7.38], [2.203, 3.553, 6.617], [0.196, 9.522, 7.735], [6.27, 3.27, 6.457], [4.989, 9.603, 8.45], [5.388, 3.962, 12.751], [9.394, 0.018, 7.65], [9.627, 9.601, 11.183], [4.659, 4.838, 10.008], [2.123, 1.965, 6.312], [1.983, 6.027, 10.989], [7.432, 10.369, 12.39], [6.118, 5.571, 10.098], [6.756, 10.362, 6.734], [8.835, 9.25, 5.466], [4.76, 0.264, 12.307], [5.394, 8.534, 10.816], [10.26, 2.956, 9.107], [2.582, 0.539, 6.899], [6.294, 7.138, 6.956], [3.051, 9.572, 10.677], [7.734, 7.048, 6.275], [3.884, 8.408, 12.927], [8.199, 3.922, 10.578], [7.413, 5.318, 11.053], [6.278, 8.498, 14.185], [2.401, 5.915, 12.518], [1.222, 0.964, 10.633], [10.331, 5.324, 7.888], [4.617, 3.852, 11.306], [0.971, 4.844, 10.401], [8.759, 2.766, 9.645], [5.868, 2.525, 13.318], [3.7, 4.014, 6.208], [6.054, 8.804, 9.391], [8.679, 6.704, 15.401], [1.274, 7.037, 21.516], [4.772, 0.354, 23.044], [10.024, 0.668, 21.217], [4.771, 3.162, 22.982], [1.22, 7.267, 19.486], [8.275, 1.787, 21.511], [3.132, 3.302, 18.81], [9.763, 7.342, 13.092], [1.272, 0.355, 23.039], [2.798, 8.47, 18.934], [6.514, 4.739, 17.085], [4.775, 8.415, 22.99], [4.775, 7.038, 21.52], [4.772, 2.106, 15.522], [2.926, 7.059, 17.476], [3.025, 9.703, 22.615], [6.559, 7.218, 17.378], [10.026, 9.705, 22.613], [9.977, 4.776, 14.016], [3.023, 0.669, 21.224], [8.274, 5.602, 23.041], [4.769, 5.601, 23.043], [6.528, 8.446, 21.038], [2.953, 3.12, 15.298], [10.024, 5.921, 21.222], [10.124, 8.636, 15.782], [4.769, 7.546, 19.272], [1.272, 5.601, 23.037], [3.023, 5.922, 21.221], [1.27, 3.162, 22.976], [6.523, 5.922, 21.228], [1.36, 2.048, 19.351], [3.017, 3.191, 21.026], [10.021, 4.451, 22.606], [8.273, 9.781, 19.496], [10.023, 8.442, 21.035], [6.777, 2.099, 17.341], [-0.41, 3.216, 18.798], [3.02, 4.451, 22.608], [4.772, 1.787, 21.514], [8.23, 2.04, 19.428], [4.333, 10.036, 15.004], [6.525, 9.704, 22.62], [4.79, 2.146, 19.266], [1.272, 1.786, 21.508], [6.659, 8.502, 18.952], [1.277, 8.413, 22.985], [8.272, 3.163, 22.98], [10.019, 3.192, 21.023], [1.458, 5.79, 16.949], [4.839, 6.006, 17.629], [9.971, 8.459, 18.998], [4.893, 4.744, 19.167], [6.522, 3.196, 21.028], [6.524, 0.672, 21.23], [8.275, 8.414, 22.993], [8.436, 4.486, 18.78], [-0.26, 7.09, 17.45], [6.522, 4.452, 22.612], [6.543, 3.432, 18.84], [8.101, 0.603, 17.964], [8.269, 7.154, 19.268], [8.278, 0.356, 23.041], [8.242, 5.994, 17.368], [9.933, 1.607, 17.517], [3.463, 4.535, 17.128], [4.408, 4.571, 13.916], [9.084, 9.728, 14.52], [3.032, 8.445, 21.034], [0.837, 10.203, 15.866], [8.275, 7.041, 21.521], [2.854, 2.064, 17.149], [-0.303, 1.01, 14.778], [9.061, 9.359, 17.271], [6.249, 10.078, 17.857], [1.236, 4.453, 18.495], [2.146, 5.032, 15.151], [4.53, 1.157, 13.809], [1.458, 0.678, 17.648], [2.973, 1.959, 13.763], [6.767, 2.494, 15.29], [4.108, 7.14, 15.042], [4.765, 0.553, 16.861], [7.367, 9.833, 14.076], [3.33, 10.044, 17.844], [0.689, 6.958, 15.152], [3.227, 5.929, 14.039], [9.88, 7.464, 11.396], [8.832, 2.636, 15.022], [6.905, 0.589, 15.192], [1.042, 9.68, 18.861]]}, "run_times": ["melt and quench of 2 cells with the learned potential PET-MAD, 64 runs (164 atoms): 2,060 to 5,225 s each on 4 vCPUs (AMD EPYC, Intel Xeon).", "r²SCAN relaxation, 128 runs (164 atoms): 98 to 963 s each on 16 vCPUs (AMD EPYC, Intel Xeon).", "HSE06 single point, 4 runs (164 atoms): 377 to 1,376 s each on 16 vCPUs (AMD EPYC, Intel Xeon)."]}